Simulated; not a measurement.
{"molecule": "FeH(CO)3", "what": "The cross section and rate for the ionisation of tricarbonylhydridoiron by electrons, with its polarisability, in the gas", "formula": "C3HFeO3", "ligands": {"CO": "carbonyl"}, "about": "Each species is calculated as one molecule in vacuum, in its lowest form found. Molecules are chosen to fill series, and some have never been made.", "series": ["The ions of MH(CO)3, in the gas", "The ions of Fe(CO)3X, in the gas", "The ions of FeHₙ(CO)3, in the gas", "The ions of FeH(CO)ₙ, in the gas"], "method": {"structure": "The lowest form found of the neutral, a doublet, from starts that the learned potential OrbMol-v2 proposed. It was relaxed in ωB97X-D3(BJ), in PySCF.", "cross_section": "The binary-encounter-Bethe (BEB) model of Kim and Rudd (Phys. Rev. A 50, 3954), a formula with no fitted constant, on the binding and kinetic energies of Hartree–Fock orbitals from PySCF 2.15.1. Those are in def2-TZVP. The level with the largest share (98%) of the orbital that ωB97X-D3(BJ)'s ion lacks is moved to ωB97M-V's vertical ionisation energy, as is any that lies above that, and the others keep Hartree–Fock's energies, which are often too deep. The rates depend strongly on those levels, so they're rougher than the peak. It's the total over all the ions that a collision gives, but leaves out excitation followed by autoionisation. Orbitals of like energies are listed together. Atoms beyond Ne have that basis uncontracted, and SBKJC core potentials, after Huo and Kim (Chem. Phys. Lett. 319, 576). Ionisation from those cores is left out.", "on_G₀W₀'s_levels": "The same sum, on ωB97X-D3(BJ)'s orbitals in that basis, with their binding energies from PySCF's G₀W₀ (density-fitted, by analytic continuation), and with no level moved. Each estimates a band of the photoelectron spectrum, without spin–orbit coupling, though beyond about 20 eV a real band often breaks up into satellites. Levels that DFT puts deeper than 40 eV only keep DFT's energies, and are marked so. A level's make-up is Löwdin's, in the free atoms' orbitals. Each spin has levels of its own, which only roughly stand for the ion's multiplets.", "dipole_and_polarisability": "ωB97M-V without its VV10 term, in PySCF, with all electrons in x2c-TZVPPall and diffuse functions. The polarisability is the electronic part alone, from the dipole in small static fields."}, "checks_against_measurements": ["On 1 measured peak cross section of a transition metal's compound, BEB on Hartree–Fock's levels is off by 0.30 Å² (2.0%), but that is too few to judge. BEB on G₀W₀'s levels is off by 9.7%.", "The rates, and the cross sections away from the peak, aren't checked.", "On 23 measured first photoelectron bands of transition metals' compounds (mostly closed shells), G₀W₀ is off by a mean of 0.25 eV (2.6%) and at most 0.7 eV, which passes the limit of 5% that was set beforehand. Their deeper levels aren't checked.", "On 16 measured polarisabilities (of hydrides, halides, three metallocenes and OsO4), ωB97M-V is off by a mean of 0.31 Å³ (3.6%), which passes the limit of 6% that was set beforehand, as do its trends. It had no case like this one, so this counts as unchecked."], "vertical_ionisation_energy_eV": {"ωB97M-V": 7.92, "PBE0-D3(BJ)": 8.07, "r²SCAN-D4": 8.53, "B2GP-PLYP-D3(BJ)": 8.56, "CCSD(T)": 8.14}, "Hartree–Fock_orbitals_[binding_eV,kinetic_eV,electrons]": [[7.8, 69.5, 1, "moved to the ionisation energy"], [10.8, 33.1, 1], [11.0, 37.5, 1], [11.5, 158.0, 1], [11.7, 166.4, 1, "moved to the ionisation energy"], [13.7, 171.1, 3], [14.7, 138.4, 1], [16.9, 61.3, 2], [17.2, 54.6, 5], [17.6, 54.3, 5], [18.0, 80.1, 1], [18.1, 54.3, 2], [18.5, 52.7, 1], [19.3, 50.4, 1], [19.4, 63.7, 1], [21.9, 70.9, 3], [22.3, 67.3, 2], [22.8, 61.2, 1], [41.3, 77.9, 6], [71.0, 102.9, 3], [76.4, 104.4, 3], [111.8, 56.0, 1], [116.4, 56.5, 1], [309.6, 436.1, 6], [562.2, 794.4, 6]], "BEB_cross_section_Å²": {"8 eV": 0.00677, "10 eV": 0.205, "12 eV": 0.514, "15 eV": 1.14, "20 eV": 2.6, "30 eV": 6.02, "50 eV": 9.47, "70 eV": 10.7, "100 eV": 11.2, "200 eV": 9.91, "500 eV": 6.43, "1000 eV": 4.08}, "its_peak": {"eV": 100, "Å²": 11.2}, "BEB_rate_coefficient_for_Maxwellian_electrons_m³_per_s": {"kT = 2 eV": {"value": 2.8e-16, "with_the_methods'_highest_and_lowest_ionisation_energies": [2.1e-16, 2.8e-16]}, "kT = 3 eV": {"value": 1.8e-15, "with_the_methods'_highest_and_lowest_ionisation_energies": [1.5e-15, 1.8e-15]}, "kT = 5 eV": {"value": 1.1e-14, "with_the_methods'_highest_and_lowest_ionisation_energies": [1e-14, 1.1e-14]}, "kT = 10 eV": {"value": 6.1e-14, "with_the_methods'_highest_and_lowest_ionisation_energies": [5.9e-14, 6.1e-14]}}, "on_G₀W₀'s_levels": {"G₀W₀_levels_[binding_eV,kinetic_eV,electrons,make-up]": [[7.9, 157.3, 1, "87% Fe 3d"], [8.1, 150.6, 1, "83% Fe 3d"], [8.5, 125.6, 1, "67% Fe 3d"], [8.6, 167.1, 1, "91% Fe 3d"], [8.9, 159.2, 2, "84% Fe 3d"], [9.3, 142.8, 1, "74% Fe 3d"], [10.5, 45.7, 1, "58% H 1s"], [10.5, 60.3, 1, "49% H 1s, 25% Fe 3d"], [14.7, 55.7, 2, "40% C 2s, 29% C 2p"], [15.0, 67.9, 2, "31% C 2s, 22% C 2p"], [16.1, 54.3, 10, "66% O 2p, 30% C 2p"], [16.3, 53.8, 2, "60% O 2p, 33% C 2p"], [16.7, 57.1, 2, "40% O 2p, 21% C 2p"], [19.1, 71.7, 4, "56% O 2p, 20% O 2s"], [19.5, 60.4, 2, "32% O 2p, 28% C 2s"], [35.1, 79.0, 6, "57% O 2s"], [61.9, 103.1, 2, "100% Fe 3p", "DFT's"], [63.4, 103.4, 3, "99% Fe 3p", "DFT's"], [64.0, 103.4, 1, "98% Fe 3p", "DFT's"], [98.3, 56.0, 2, "96% Fe 3s", "DFT's"], [283.2, 435.4, 6, "99% C 1s", "DFT's"], [525.5, 793.7, 6, "100% O 1s", "DFT's"]], "BEB_cross_section_Å²": {"8 eV": 0.00369, "10 eV": 0.296, "12 eV": 0.842, "15 eV": 1.66, "20 eV": 3.9, "30 eV": 7.95, "50 eV": 11.8, "70 eV": 13.2, "100 eV": 13.7, "200 eV": 12.0, "500 eV": 7.74, "1000 eV": 4.89}, "its_peak": {"eV": 96, "Å²": 13.7}, "BEB_rate_coefficient_for_Maxwellian_electrons_m³_per_s": {"kT = 2 eV": 4.1e-16, "kT = 3 eV": 2.7e-15, "kT = 5 eV": 1.6e-14, "kT = 10 eV": 8.2e-14}, "agreement": "Its first level, at 7.88 eV, is 1% below ωB97M-V's vertical ionisation energy. Its peak is 22% above that on Hartree–Fock's levels, and its rate at kT = 3 eV is 49% above theirs."}, "in_ωB97M-V": {"dipole_moment_D": 0.53, "mean_polarisability_Å³": 11.6}, "atoms_in_ωB97X-D3(BJ)_Å": "Fe 0.000 0.000 0.000; H -1.489 0.220 -0.381; C -0.510 1.133 1.333; O -0.902 1.838 2.132; C 1.747 -0.255 0.445; O 2.839 -0.414 0.722; C -0.108 -1.045 -1.490; O -0.253 -1.676 -2.422", "run_times": ["ωB97X-D3(BJ) relaxations of a neutral species, with its vibrations, and its single points in four functionals and with spin–orbit coupling, and its ions at that structure, its Hartree–Fock orbitals and its dipole in small fields, in PySCF (8 atoms): 1,830 s on 8 vCPUs (AMD EPYC).", "ωB97X-D3(BJ) single points of a neutral and its cation, with the neutral's Hartree–Fock orbitals and G0W0 levels, in PySCF (8 atoms): 171 s on 4 vCPUs (Intel Xeon)."]}